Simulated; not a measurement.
{"formula": "Co2Ni", "space_group": "C2/m", "property": "electric field gradients and quadrupole couplings", "method": {"name": "r²SCAN", "program": "our DFT code", "known_error": "In our tests on 74 crystals, none a known magnet or with a U, 83 quadrupole couplings lay typically 10% from the measured ones, but small ones can be far off, and in four salts with nearly degenerate d orbitals Fe's Mössbauer splittings were mostly 1.6 to 3 times too large."}, "notes": ["The gradients are for atoms at rest. Vzz is the tensor's principal value of largest size. A coupling is the size of eQVzz/h, for the isotope's tabulated quadrupole moment Q (Stone, IAEA, INDC(NDS)-0833, 2021). A site's number counts its element's sites in the structure's order.", "The gradient at Ni is less sure than the known error says. In our repeats of gradients over 0.3 × 10²¹ V/m² that passed our other checks, our DFT code's and VASP's sizes differed by over a quarter at 17 of 48 sites of Ni and 12 of 44 of Ir, against 4% of all others.", "The gradients are those of the magnetic state, whose order, uneven filling of the orbitals or slight distortion can give a site a gradient or an asymmetry that the structure's symmetry forbids. Where it makes a site's atoms differ, the largest is given. An NQR line leaves out the hyperfine field of that order, which would split it.", "The remaining notes are on the crystal's structure and ground state.", "r²SCAN puts the magnetic metals Cr, Fe and Co too low in energy beside many of their compounds, so one that has been made can seem unstable, most of all where that element is among its competing phases.", "r²SCAN can give a metal moments that are too large, or that the real one lacks, and can choose the wrong order."], "caution": "Some of these results are doubtful; see the notes after them.", "structure": {"cell": {"a": 7.858, "b": 3.469, "c": 4.955, "beta": 108.91}, "sites": [["Co", "2a", 0, 0, 0], ["Co", "2c", 0, 0, 0.5], ["Co", "4i", 0.3338, 0, 0.1668], ["Ni", "4i", 0.3313, 0, 0.6644]], "relaxed_in": "r²SCAN", "starting_structure": "a calculated one from the Alexandria database"}, "values": {"sites": {"Co1": {"Vzz_1e21_V_per_m2": 1.44, "asymmetry": 0.96, "Vzz_axis": "at 51° to its shortest bond (to Co)", "isotope": "59Co", "quadrupole_coupling_size_MHz": 14.6, "highest_NQR_line_MHz": 2.83}, "Co2": {"Vzz_1e21_V_per_m2": 1.3, "asymmetry": 0.56, "Vzz_axis": "at 48° to its shortest bond (to Co)", "isotope": "59Co", "quadrupole_coupling_size_MHz": 13.2, "highest_NQR_line_MHz": 2.74}, "Co3": {"Vzz_1e21_V_per_m2": 0.95, "asymmetry": 0.98, "isotope": "59Co", "quadrupole_coupling_size_MHz": 9.6, "highest_NQR_line_MHz": 1.85}, "Ni": {"Vzz_1e21_V_per_m2": 0.18, "asymmetry": 0.02, "isotope": "61Ni", "quadrupole_coupling_size_MHz": 0.692, "highest_NQR_line_MHz": 0.346}}}, "ground_state": {"method": "r²SCAN", "program": "our DFT code", "energy_above_hull_meV_per_atom": 23, "magnetic_order": "ferromagnetic"}, "notes_on_the_results": {"notes": ["By Löwdin's projections, Co1's d orbitals hold 7.77 electrons, and dxy + dx²−y² − (dxz + dyz)/2 − dz² is +0.06, with z along the axis of Vzz; Co2's d orbitals hold 7.74 electrons, and dxy + dx²−y² − (dxz + dyz)/2 − dz² is +0.05, with z along the axis of Vzz; Co3's d orbitals hold 7.74 electrons, and dxy + dx²−y² − (dxz + dyz)/2 − dz² is +0.04, with z along the axis of Vzz. These counts move charge from anions to cations, so they compare only between sites with like neighbours, and to about 0.03 electron. A positive imbalance makes Vzz more positive, but uneven p orbitals, which aren't counted, often outweigh it.", "At Ni, a coarser mesh of k-points may change the gradient by up to a quarter, or by 0.04 × 10²¹ V/m² where it is small.", "Where the asymmetry is near 1, Vzz's sign and axis say little.", "The remaining notes are on the crystal's structure and ground state.", "Another structure of this formula, one from Alexandria in space group Cmcm, lies 8 meV per atom below the crystal."]}, "run_times": {"this_property": ["Our DFT code, r²SCAN single point with electric field gradients, 2 runs (6 atoms, spin-polarised): 1.9 min (3,159 k-points) and 3.0 min (6,171 k-points) on 16 vCPUs (AMD EPYC).", "Our DFT code, r²SCAN single point (6 atoms, 1,470 k-points, spin-polarised): 56 s on 16 vCPUs (AMD EPYC).", "Together these used 93 vCPU-minutes."]}}